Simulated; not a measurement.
{"formula": "CsLiUF8", "space_group": "I-4", "property": "band gap", "method": {"name": "HSE06, without phonons or spin–orbit coupling, but for the values that name the coupling", "program": "dft", "known_error": "In our three tests on gaps that end in an empty f level, HSE06 without spin–orbit coupling lay 0 to 1.1 eV above the measured optical gap."}, "notes": ["The change that spin–orbit coupling makes to the gap is from HSE06 made self-consistent with it.", "Coordinates of k are in the reciprocal axes of the conventional cell.", "The remaining notes are on the crystal's structure and ground state.", "In our tests against measurement, r²SCAN bound uranium's fluorides and chlorides too strongly, by 0.06 to 0.24 eV per atom, and most at its highest valences."], "values": {"band_gap_eV": 4.51, "gap_type": "indirect", "valence_top_at": "zone-boundary point k = (0.5, 0.5, 0.5)", "conduction_bottom_at": "Γ", "least_direct_gap_eV": 4.55, "least_direct_gap_at": "zone-boundary point k = (0.5, 0.5, 0.5)", "band_gap_with_spin_orbit_eV": 4.08, "gap_type_with_spin_orbit": "indirect, but nearly direct", "least_direct_gap_with_spin_orbit_eV": 4.09}, "structure": {"cell": {"a": 5.205, "c": 14.427}, "sites": [["Cs", "2a", 0, 0, 0], ["Li", "2c", 0, 0.5, 0.25], ["U", "2d", 0, 0.5, 0.75], ["F", "8g", 0.1515, 0.2834, 0.6398], ["F", "8g", 0.1898, 0.7753, 0.1941]], "relaxed_in": "r²SCAN", "starting_structure": "a calculated one, made by putting other elements into a structure from the Materials Project or the Crystallography Open Database and relaxing it with the learned potential PET-OMat"}, "ground_state": {"method": "r²SCAN", "program": "dft", "energy_above_hull_meV_per_atom": 42, "band_gap_eV": 3.14, "band_gap_with_spin_orbit_eV": 2.73, "magnetic_order": "none"}, "run_times": {"this_property": ["HSE06 single point with band energies, 2 runs (11 atoms, 32 k-points): 22 s (bands at 2 k-points) and 35 s (bands at 3 k-points) on 16 vCPUs.", "HSE06+SOC single point with band energies (11 atoms, 32 k-points, bands at 3 k-points): 4.2 min on 16 vCPUs (AMD EPYC).", "Together these used 82 vCPU-minutes."]}}